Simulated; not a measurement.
{"formula": "Ba3SrTa2O9", "space_group": "P6_3/m", "property": "Bader charges", "method": {"name": "r²SCAN, with Bader's analysis of the density", "program": "our DFT code", "known_error": "In our tests on over 100 crystals, our DFT code's and VASP's mean charges of an element differed by 0.01 e in the median, and by about 0.3 e at most, in perchlorates, where our DFT code's match a calculation with all the electrons."}, "notes": ["Sites are numbered by element in the order of the structure's list, and are given only where an element's atoms differ by 0.05 e or more.", "A Bader charge is not an oxidation state: in a salt it's usually smaller, and in an alloy it also counts how the atoms share the space.", "Our own script averages the atoms' charges, and gives any maximum of the density on a bond between two like atoms of a non-metal or metalloid to those atoms.", "The values leave out spin–orbit coupling.", "The remaining notes are on the crystal's structure and ground state.", "In a wide-gap oxide of Ti, V, Nb, Ta, Mo or W, the gap in r²SCAN is typically 0 to 15% below the measured edge of absorption, by our tests."], "structure": {"cell": {"a": 6.084, "c": 15.465}, "sites": [["Ba", "2a", 0, 0, 0.25], ["Ba", "4f", "1/3", "2/3", 0.1194], ["Sr", "2b", 0, 0, 0], ["Ta", "4f", "1/3", "2/3", 0.6544], ["O", "6h", 0.4758, 0.0452, 0.25], ["O", "12i", 0.1147, 0.3551, 0.5986]], "relaxed_in": "r²SCAN", "starting_structure": "a measured one from the Crystallography Open Database"}, "values": {"mean_charges_e": {"Ba": 1.6, "Sr": 1.62, "Ta": 2.91, "O": -1.36}, "charges_of_unlike_sites_e": {"O1": -1.4, "O2": -1.34}, "mean_basin_volumes_Å3": {"Ba": 24.7, "Sr": 16.2, "Ta": 9.2, "O": 15.5}}, "ground_state": {"method": "r²SCAN", "program": "our DFT code", "energy_above_hull_meV_per_atom": 0, "magnetic_order": "none"}, "run_times": {"this_property": ["Our DFT code, r²SCAN single point with Bader charges (30 atoms, 108 k-points): 12 s on 16 vCPUs (AMD EPYC)."]}}